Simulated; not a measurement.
{"formula": "Cu2CdGeTe4", "space_group": "I-42m", "property": "point defect", "of": {"defect": "Cu vacancy"}, "method": {"name": "HSE06 supercell at one k-point, with the atoms held where r²SCAN+rVV10 left them after a search in PBEsol, and corrected for its size", "program": "VASP 6.6.1, with our DFT code for the band gap and the permittivities, and pydefect 0.10.1 for the correction", "known_error": "This sort of defect wasn't checked systematically, but donors' levels deeper than 0.1 eV were 0.3 eV from measured ones on average, and anion vacancies' 0.5 eV."}, "notes": ["A shallow level's depth isn't the hybrid's own, since the model takes its mass and permittivity from the study in r²SCAN.", "The remaining notes are on the crystal's structure and ground state.", "r²SCAN+rVV10 puts Cu's and Ag's filled d levels too high, so such a compound's gap is typically 0.6 to 1.1 eV too narrow, and can close.", "With spin–orbit coupling a gap in r²SCAN+rVV10 is usually too narrow, so it needn't be nearer the real one than the gap without."], "caution": "Some of these results are doubtful; see the notes after them.", "values": {"host_band_gap_eV": 0.68, "stable_charges": [0, -1], "transition_levels": [{"charges": "0/-1", "above_valence_band_eV": 0.04, "below_conduction_band_eV": 0.65, "kind": "shallow acceptor"}]}, "structure": {"cell": {"a": 6.151, "c": 11.914}, "sites": [["Cu", "4d", 0, 0.5, 0.25], ["Cd", "2a", 0, 0, 0], ["Ge", "2b", 0, 0, 0.5], ["Te", "8i", 0.2359, 0.2359, 0.3623]], "relaxed_in": "r²SCAN+rVV10", "starting_structure": "a calculated one from the Materials Project"}, "ground_state": {"method": "r²SCAN+rVV10", "program": "our DFT code", "energy_above_hull_meV_per_atom": 13, "magnetic_order": "none"}, "notes_on_the_results": {"notes": ["Charges from +1 to −1 were calculated, in a supercell of 48 atoms whose images lie 11.4 Å apart. There, at one mean-value k-point, away from Γ, VASP relaxed six defect structures with PBEsol, and then, with r²SCAN+rVV10, the best at each charge that the defect held. A relaxation stops, often at its first step in the second functional, once it is predicted to gain under 4 meV more in the first or 8 meV in the second, and that gain is counted. One that runs out of steps may have up to 50 meV left. The size correction (after Kumagai and Oba) uses a static permittivity of 13.0 to 13.9 by axis, from our DFT code's perturbation theory with r²SCAN. That functional gives this crystal a direct gap of only 0.22 eV, so the permittivity is a rough one, from a coarse k-mesh that avoids the points of high symmetry.", "VASP then ran HSE06 on two of the defect's structures and on the perfect cell, with the atoms held. Those are the states that were stable in r²SCAN or might become so, and the hybrid hasn't tested any other charge. The valence-band top is the perfect cell's highest level, moved by r²SCAN's step from its k-point to the true top, and the gap of 0.7 eV is HSE06's by our DFT code. Spin–orbit coupling is left out, and may narrow that gap by up to a few tenths of an eV.", "As the Fermi level rises through the gap, the defect's charge goes from 0 to −1. (0/−1) is shallow: no deeper state of its hole was found, and a hydrogen-like model with a calculated band mass of 0.49 free-electron masses binds it by roughly 0.037 eV. No positive state was found to be stable in the gap.", "Counting from the valence-band top, the study from r²SCAN+rVV10's energies, in the same gap, has (0/−1) shallow, about 0.037 eV from the valence-band top by a hydrogen-like model.", "At a charge of −1, its 4 nearest Te (at first 2.56 Å away) move about 0.15 Å inwards.", "In HSE06 some of the charge is in a band at a charge of 0, so that state is left out.", "These further numbers aren't settled. A state at a charge of 0 isn't counted, since some of the charge is in a band. If it is counted, then by HSE06's own states, at 0 and −1, (0/−1) lies 0.05 eV above the valence-band top. The energy of so spread a hole depends on the cell. At its one k-point, the perfect crystal's highest filled level lies 0.14 eV below the valence-band top, and the hole gains up to 0.10 eV by exchange with itself."]}, "run_times": {"this_property": ["Our DFT code, r²SCAN single point, 2 runs (8 atoms): 18 s (75 k-points) and 19 s (200 k-points) on 4 vCPUs (Intel Xeon).", "Our DFT code, r²SCAN single point with band energies, 5 runs (8 atoms): from 10 s (5×5×5 k-mesh, bands at 7 k-points) to 24 s (75 k-points, bands at 4 k-points) on 4 vCPUs, summing to 88 s.", "Our DFT code, HSE06 single point with band energies, 2 runs (8 atoms, 75 k-points): 49 s (bands at 3 k-points) and 61 s (bands at 1 k-point) on 16 vCPUs.", "Our DFT code, HSE06 single point (8 atoms, 75 k-points): 29 s on 16 vCPUs (AMD EPYC).", "Our DFT code, r²SCAN DFPT permittivity and Born charges with their ground state (8 atoms, 32 k-points): 5.6 min on 4 vCPUs (AMD EPYC 9R45).", "Our DFT code, r²SCAN DFPT Γ-point phonons with their ground state (8 atoms, 32 k-points): 66 min on 4 vCPUs (AMD EPYC 7R43).", "pydefect, finite-size charge corrections, 6 runs: 2 to 3 s each on 4 vCPUs, summing to 15 s.", "Its runs, timed or not, include those on the perfect crystal, and the semilocal search for the defect's structures."]}}